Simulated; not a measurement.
{"series": "The resistance of grain boundaries in Pd (fcc): symmetric tilt about [11-2]", "what_changes": "the tilt angle, which is 0° on (1-10). A member keeps its usual name, which may be another description of the same boundary.", "about": "These values are gathered from the members' own records, and the series may have further members that aren't given here. A pair of members is compared in the methods that have both. The methods disagree on it if two put it in opposite orders, each by more than any stated margin, and it's otherwise too close to tell if one is within that margin. Signs are counted likewise. A percentage is null where the mean size is within the margin. Agreement between methods doesn't show that they're right.", "quantities": [{"quantity": "the specific resistance at 300 K, in fΩ m²", "methods_and_checks": ["The resistance leaves out the perfect crystals' ballistic one. This method missed its lab check. As a share of what measured polycrystals show for each boundary crossed, which is itself uncertain by up to twofold, the median resistance of clean coincidence boundaries was about 90% in Al, 20% in Cu and 20% in Ni. Against less certain measurements it was about 50% in Au and 80% in Mo. Aluminium's coherent twin resisted 9 times as much as in its one measurement, in each of two programs. Earlier studies by this method missed too, as real boundaries in bulk metals resisted more than the calculated ones."], "members": [{"member": "Σ75 (7-51)[11-2] symmetric tilt boundary, at 23.1°"}, {"member": "Σ21 (4-21)[11-2] symmetric tilt boundary, at 44.4°"}, {"member": "Σ11 (113)[1-10] symmetric tilt boundary, at 63.0°"}, {"member": "Σ15 (5-12)[11-2] symmetric tilt boundary, at 78.5°"}, {"member": "Σ59 (7-13)[11-2] symmetric tilt boundary, at 85.1°"}, {"member": "Σ5 (210)[001] symmetric tilt boundary, at 101.5°"}, {"member": "Σ35 (513)[11-2] symmetric tilt boundary, at 122.9°"}, {"member": "Σ7 (321)[-111] symmetric tilt boundary, at 135.6°"}, {"member": "Σ83 (735)[11-2] symmetric tilt boundary, at 143.8°"}, {"member": "Σ29 (423)[11-2] symmetric tilt boundary, at 149.6°"}, {"member": "Σ3 (111)[1-10] symmetric tilt boundary, at 180.0°"}]}]}